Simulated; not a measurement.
{"formula": "Ru2Te3Se", "space_group": "Pm", "property": "Mössbauer parameters", "of": {"nucleus": "99Ru"}, "method": {"name": "r²SCAN+rVV10", "program": "dft", "known_error": "In our tests its isomer shifts missed 11 measured ones by 0.06 mm/s on average, of a range of 1.9."}, "notes": ["The parameters are for atoms at rest. Velocities are for the γ ray of 89.4 keV. The coupling is eQVzz, for the excited level's tabulated quadrupole moment Q of +231 mb (Stone, IAEA, INDC(NDS)-0833, 2021). A site's number counts its element's sites in the structure's order.", "The isomer shift is against Ru metal, from the density at the nucleus by a straight line that is fitted to the measured shifts of 11 sites. Four of those are complex ions, which we calculated in salts of our own choice. We haven't compared this nucleus's calculated couplings with measured ones.", "Spin–orbit coupling is left out, which can move the gradients at and beside Te. In our tests it moved some heavy elements' by next to nothing, and Bi's in Bi₂Se₃ by over half."], "structure": {"cell": {"a": 5.985, "b": 3.77, "c": 6.143, "beta": 91.72}, "sites": [["Ru", "1a", 0, 0, 0], ["Ru", "1b", 0.0022, 0.5, 0.6126], ["Te", "1a", 0.2989, 0, 0.7145], ["Te", "1a", 0.7843, 0, 0.3844], ["Te", "1b", 0.2227, 0.5, 0.2232], ["Se", "1b", 0.7375, 0.5, 0.8963]], "relaxed_in": "r²SCAN+rVV10", "starting_structure": "a calculated one from the Open Quantum Materials Database"}, "values": {"sites": {"Ru1": {"isomer_shift_mm_per_s": -0.52, "quadrupole_coupling_mm_per_s": 0.51, "Vzz_1e21_V_per_m2": 6.53, "asymmetry": 0.02, "Vzz_axis": "towards a neighbouring Te"}, "Ru2": {"isomer_shift_mm_per_s": -0.5, "quadrupole_coupling_mm_per_s": 0.49, "Vzz_1e21_V_per_m2": 6.29, "asymmetry": 0.15, "Vzz_axis": "towards a neighbouring Se"}}, "mean_isomer_shift_mm_per_s": -0.51}, "ground_state": {"method": "r²SCAN+rVV10", "program": "dft", "energy_above_hull_meV_per_atom": 141, "magnetic_order": "none"}, "notes_on_the_results": {"notes": ["By Löwdin's projections, Ru1's d orbitals hold 7.40 electrons, and dxy + dx²−y² − (dxz + dyz)/2 − dz² is +0.20, with z along the axis of Vzz; Ru2's d orbitals hold 7.42 electrons, and dxy + dx²−y² − (dxz + dyz)/2 − dz² is +0.27, with z along the axis of Vzz. These counts move charge from anions to cations, so they compare only between sites with like neighbours, and to about 0.03 electron. A positive imbalance makes Vzz more positive, but uneven p orbitals, which aren't counted, often outweigh it."]}, "run_times": {"this_property": ["r²SCAN+rVV10 single point with electric field gradients, 2 runs (6 atoms): 23 s (1,344 k-points) and 43 s (2,880 k-points) on 16 vCPUs (AMD EPYC).", "r²SCAN+rVV10 single point (6 atoms, 648 k-points): 19 s on 16 vCPUs (AMD EPYC).", "Together these used 23 vCPU-minutes."]}}